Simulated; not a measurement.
{"property": "core-level binding energies and their shifts (XPS)", "surface": "Ge(100)-(2×1), with one OH and one H on each dimer, and every OH on the same side of the row", "species": "HfCl4 (hafnium tetrachloride), after a reaction on the surface. It is split into Cl3HHfO (with OH from the slab, bonded to the surface's O) and Cl (bonded to the surface's Ge). Within the adsorbate 1 Hf–Cl bond opened. Within the slab 1 Ge–O bond opened.", "structure_from": "r²SCAN+rVV10 in our DFT code relaxed it, after a search with a learned potential. That search was for the whole adsorbate and met this product on the way, so other products may lie lower, and the barrier to it wasn't calculated. In that functional it lies at -1.74 eV from the clean slab and the free adsorbate.", "series": ["Core levels of the products of the adsorption of compounds of Hf on Ge(100)-(2×1), with one OH and one H on each dimer, and every OH on the same side of the row, changing the ligands", "Core levels of the products of the adsorption of the compounds MCl4 on Ge(100)-(2×1), with one OH and one H on each dimer, and every OH on the same side of the row, changing the central atom M", "Core levels of the products of the adsorption of HfCl4 on the hydroxylated (100) faces of Si and Ge, changing the share of Ge", "Core levels of the products of the adsorption of HfCl4 on Ge(100), changing how the surface is ended"], "slab": "The slab was cut from the bulk crystal, with 7 atomic layers and an H-capped back. The lowest 2 layers and their H are held. The best arrangements from annealing with the learned potential PET-MAD-S were at most 0.01 eV lower in DFT. Here its cell has 56 Ge, 24 H, 4 O, Hf and 4 Cl in all, on 1.28 nm², which makes 0.78 of the added species per nm².", "definition": "A binding energy is the energy that takes one electron out of that atom's core shell, with the other electrons relaxed and the nuclei held, as in the main line of an X-ray photoelectron spectrum (XPS). It counts from the clean face's vacuum level, with the substrate's own lines held where they are on the clean face, as spectra are aligned in practice. A measured spectrum counts from the sample's Fermi level, and so lies several eV lower, so it's the distances between the lines here, the substrate's included, that compare with one. A shift is this line less the other, so that a positive one is a higher binding energy. Its initial-state part is the change in the depth of the shell's Kohn–Sham level without a hole, and its final-state part is the rest, which is negative where the hole is better screened. Satellites, multiplets and vibrations are left out.", "method": "Plane-wave PAW DFT in VASP 6.6.1, in r²SCAN, HSE06 and PBEsol, all on that one structure, with a cutoff of 450 eV, real-space projectors, Gaussian smearing of 0.05 eV, a shifted 2×2 mesh, and the Coulomb kernel cut off across the vacuum. The PAW files are Ge_d, H, O, Hf_sv_GW and Cl_GW. Each energy is the difference of two self-consistent total energies, with and without the hole (ΔSCF). The hole is spherical and has no spin, and the rest of the core is frozen. The runs have no spin. The electron leaves the slab. Our own classical correction turns the thin slab, with a hole in every cell, into a thick solid with one hole. It treats the hole as a charge in a layered dielectric (after Komsa and Pasquarello, Phys. Rev. Lett. 110, 095505, 2013), whose permittivity is the slab's own answer to a field in r²SCAN. With a hole the bands' fillings are held, with few or no empty bands, so VASP's warnings of too few bands and of their order are expected. The energy is minimised until a step gains under 3 meV, or for at most 16 steps (twice, if those still gain over 30), in PBEsol from the ground state's orbitals, and then in each other functional from the last one's. That aims at the state which grows out of the ground state, though where the hole pulls an empty level down, electrons can drift into it. Ge's 3d shell is in the valence, so a hole in its 3p shell stands in for one in 3d. HSE06 took one point of that mesh, plus r²SCAN's change from there to the whole mesh. Charges are Bader's, from critic2, and count the hole's own. They're only a rough guide to a shift, since a hole makes its atom's basin swell, and the border between two atoms of one element moves easily. So a species' gain of Bader electrons overstates what the hole draws from the slab, most of all where its atom is bonded to the surface. A bond here is a distance within about 0.4 Å of the sum of two covalent radii.", "scale": "The calculation gives only differences, so each functional is made to match one measured line of each element, which no shift depends on: Hf 4f7/2 at 14.2 eV from the Fermi level in hafnium (as given by the X-Ray Data Booklet), with HSE06 made to match r²SCAN on HfCl4 gas instead; Cl 2p3/2 at 207.39 eV in HCl gas (as given by Beach, 1985); Ge 3d5/2 at 36.85 eV in GeH4 gas (our estimate from the unresolved doublet's 36.9 eV in Perry and Jolly, 1973, on a later calibration); O 1s at 539.9 eV in H2O gas (as given by Ozaki et al., 2016). ", "known_errors": "Our lab check was on bare and ended faces of Si, Ge, diamond and SiC, small organic molecules on Si and Ge, and bare III–V faces. r²SCAN missed 31 measured shifts between two lines of one element in one sample by 0.12 eV on average, or 25% of their mean size (HSE06 by 0.12 eV and PBEsol by 0.14 eV), and by 0.6 at most, and had the right sign in 24 of the 25 of 0.2 eV or more. It missed 6 distances between lines of unlike elements by 0.17 eV on average, or 0.06% (HSE06 by 0.16 eV and PBEsol by 0.24 eV), and by 0.3 at most. In a change of those from one species or surface to another it missed by 0.23 eV, or 25% of the changes' mean size. That met our own marks. It had no case like this one, with such a species on this sort of substrate, so these values' errors may be larger. A transition metal's own line in a compound is less sure: r²SCAN missed 6 measured shifts of Ti, Cr, Fe and Co between gases by 0.45 eV on average, or 18% (HSE06 by 0.30 eV). The scale of Hf is set in a metallic crystal, and carries over to other materials less well. On such scales r²SCAN's binding energies of gases were off from measurements by -0.1 to +0.1 eV for Sn, -1.2 to -0.3 eV for Ti, -1.1 to -0.3 eV for Cr, +0.3 to +0.4 eV for Fe and +0.2 to +0.9 eV for Co (at most 0.3%), and no other element was tested. A distance between such a line and another element's has that error too, and shifts between like compounds should be surer. On the molecules by which we chose the PAW files, r²SCAN's shifts differed on average from those of all-electron PySCF, whose whole core relaxes, by 0.04 eV for Hf (2%; 3 molecules; 0.25 eV in the final-state part alone), 0.09 eV for Cl (3%; 7 molecules; 0.03 eV in the final-state part alone), 0.04 eV for Ge (1%; 5 molecules; 0.10 eV in the final-state part alone) and 0.03 eV for O (2%; 8 molecules; 0.05 eV in the final-state part alone). In tests on a few insulators and semiconductors, a line moved by 0.03 eV on average and 0.16 at most with the holes twice as far apart, at the same coverage (21 holes, in PBEsol); by 0.03 eV on average and 0.10 at most with a thicker slab (9 holes, in PBEsol); by 0.01 eV on average and 0.08 at most with a finer k-mesh (15 holes, in PBEsol); by 0.03 eV on average and 0.13 at most with a cutoff of 600 eV and exact projectors (9 holes, in r²SCAN). No shift of a surface species from a free molecule was checked against measurements, and such a one also has the error of the face's vacuum level. The lines are for this coverage, and include the field of the species in the other cells. In three PBEsol tests outside metals, a quarter of the coverage moved a line by 0.14 to 0.37 eV, or 14 to 27% of the species' change to the vacuum level. A line also depends on its structure: bonds 0.02 Å shorter moved one molecule's Hf 4f by 0.22 eV.", "substrate": {"about": "Its own lines are of a hole on one atom near the clean slab's middle, which is only 6 Å under its outermost atoms, moved by their initial-state shifts to the mean of that element's atoms there.", "binding_energy_eV": {"Ge 3d5/2": {"r²SCAN": 33.84, "HSE06": 33.95, "PBEsol": 33.87}}, "standard_deviation_of_those_atoms'_levels_in_r²SCAN_eV": {"Ge": 0.11}, "electronic_permittivity_in_the_slab's_middle_in_r²SCAN": 14.2, "change_of_the_vacuum_level_from_the_clean_face's_in_r²SCAN_eV": 0.97}, "lines": [{"line": "Hf 4f7/2", "atom": "Hf1", "which_is": "Hf in Cl3Hf, bonded to 3 Cl, and to 2 O of the surface", "atoms_like_it_with_itself": 1, "bond_lengths_ang": {"Cl": [2.35, 2.36, 2.42], "surface O": [1.91, 2.23]}, "height_over_the_clean_face's_outermost_heavy_atom_ang": 1.2, "doubt": "Its energy was slow to settle, probably as electrons drifted into a level that the hole pulls down. So every functional's value may include some or all of that transfer, and a measured line may be split, or lie higher. ", "binding_energy_eV": {"r²SCAN": 21.74, "HSE06": 21.77, "PBEsol": 21.33}, "shifts": [{"from": "free HfCl4's Hf bonded to 4 Cl", "eV": {"r²SCAN": -2.52, "HSE06": -2.5, "PBEsol": -2.55}, "initial-state_part_in_r²SCAN_eV": -1.22, "final-state_part_in_r²SCAN_eV": -1.3}], "in_r²SCAN": {"bader_charge_without_and_with_the_hole_e": [2.46, 2.5], "species'_gain_of_bader_electrons_with_the_hole": 0.37, "correction_for_the_hole's_images_already_included_eV": 2.91}}, {"line": "Cl 2p3/2", "atom": "Cl2", "which_is": "Cl, bonded to Ge of the surface", "atoms_like_it_with_itself": 1, "bond_lengths_ang": {"surface Ge": [2.21]}, "hydrogen_bonds": ["accepted from O, 2.26 Å from the H"], "height_over_the_clean_face's_outermost_heavy_atom_ang": 0.4, "binding_energy_eV": {"r²SCAN": 203.43, "HSE06": 203.44, "PBEsol": 203.41}, "shifts": [{"from": "free HfCl4's Cl bonded to Hf", "eV": {"r²SCAN": -2.7, "HSE06": -2.71, "PBEsol": -2.73}, "initial-state_part_in_r²SCAN_eV": -0.65, "final-state_part_in_r²SCAN_eV": -2.05}], "in_r²SCAN": {"bader_charge_without_and_with_the_hole_e": [-0.55, 0.07], "species'_gain_of_bader_electrons_with_the_hole": 0.31, "correction_for_the_hole's_images_already_included_eV": 2.58}}, {"line": "Cl 2p3/2", "atom": "Cl3", "which_is": "Cl in Cl3Hf, bonded to Hf", "atoms_like_it_with_itself": 3, "bond_lengths_ang": {"Hf": [2.36]}, "height_over_the_clean_face's_outermost_heavy_atom_ang": 2.9, "binding_energy_eV": {"r²SCAN": 203.66, "HSE06": 203.69, "PBEsol": 203.68}, "shifts": [{"from": "free HfCl4's Cl bonded to Hf", "eV": {"r²SCAN": -2.47, "HSE06": -2.46, "PBEsol": -2.46}, "initial-state_part_in_r²SCAN_eV": -1.29, "final-state_part_in_r²SCAN_eV": -1.18}], "in_r²SCAN": {"bader_charge_without_and_with_the_hole_e": [-0.63, 0.1], "species'_gain_of_bader_electrons_with_the_hole": 0.2, "range_of_the_like_atoms'_initial-state_shifts_from_this_one_eV": [-0.35, 0.33], "correction_for_the_hole's_images_already_included_eV": 3.13}}, {"line": "Ge 3d5/2", "atom": "Ge4", "which_is": "surface Ge bonded to 3 Ge, and to Cl of the species", "atoms_like_it_with_itself": 1, "bond_lengths_ang": {"Ge": [2.44, 2.45, 2.5], "species Cl": [2.21]}, "height_over_the_clean_face's_outermost_heavy_atom_ang": -1.7, "binding_energy_eV": {"r²SCAN": 34.49, "HSE06": 34.62, "PBEsol": 34.45}, "shifts": [{"from": "the substrate's own line", "eV": {"r²SCAN": 0.65, "HSE06": 0.66, "PBEsol": 0.58}, "initial-state_part_in_r²SCAN_eV": 0.46, "final-state_part_in_r²SCAN_eV": 0.19}], "in_r²SCAN": {"bader_charge_without_and_with_the_hole_e": [0.43, 0.18], "correction_for_the_hole's_images_already_included_eV": 2.36}}, {"line": "O 1s", "atom": "O5", "which_is": "surface O bonded to H and Ge, and to Hf of the species", "atoms_like_it_with_itself": 1, "bond_lengths_ang": {"H": [0.97], "Ge": [1.88], "species Hf": [2.23]}, "height_over_the_clean_face's_outermost_heavy_atom_ang": 0.1, "binding_energy_eV": {"r²SCAN": 537.05, "HSE06": 537.07, "PBEsol": 536.99}, "in_r²SCAN": {"bader_charge_without_and_with_the_hole_e": [-1.32, -0.86], "correction_for_the_hole's_images_already_included_eV": 2.63}}, {"line": "O 1s", "atom": "O6", "which_is": "surface O bonded to H, and to Hf of the species", "atoms_like_it_with_itself": 1, "bond_lengths_ang": {"H": [0.97], "species Hf": [1.91]}, "hydrogen_bonds": ["donated to Cl, 2.26 Å from the H"], "height_over_the_clean_face's_outermost_heavy_atom_ang": 0.0, "binding_energy_eV": {"r²SCAN": 536.04, "HSE06": 536.03, "PBEsol": 536.01}, "in_r²SCAN": {"bader_charge_without_and_with_the_hole_e": [-1.27, -0.83], "correction_for_the_hole's_images_already_included_eV": 2.74}}], "agreement_of_the_functionals": {"shifts_whose_sign_they_agree_on": 4, "shifts_whose_sign_they_disagree_on": 0, "their_mean_span": "0.04 eV, or 2% of the shifts' mean size"}, "clean_face's_top_atoms'_binding_energies_in_r²SCAN_eV": ["O bonded to H and Ge, 0.0 Å deep: 536.06", "Ge bonded to O and 3 Ge, 1.7 Å deep: 34.35", "Ge bonded to H and 3 Ge, 1.6 Å deep: 33.93", "Ge bonded to 4 Ge, 2.9 Å deep: 33.77"], "structure": {"about": "In Å, with z along the outward normal. The atoms with lines are numbered, and the rest of the species and the slab's nearest atoms follow.", "cell_ang": [[11.313, 0.0, 0.0], [0.0, 11.313, 0.0], [0.0, 0.0, 24.0]], "atoms": ["Hf1 0.00 0.00 0.00", "Cl2 -1.60 -3.87 -0.81", "Cl3 0.67 -1.46 1.73", "Ge4 -1.03 -4.39 -2.88", "O5 1.51 -1.26 -1.07", "O6 -1.35 -0.72 -1.15", "Cl -1.23 1.46 1.37", "Cl 1.23 1.75 -1.13", "H 1.80 -1.98 -0.50", "H -1.65 -1.64 -1.16", "Ge 1.86 -1.59 -2.88", "H 3.55 1.89 -0.85", "Ge -2.95 -5.31 -4.08", "Ge -0.10 -2.46 -4.06", "Ge 0.75 -6.14 -2.79", "H -1.83 2.07 -1.31", "H 1.08 -6.43 -1.32", "H -4.53 -0.85 -1.34", "O 4.48 1.90 -1.12", "H 3.92 -3.66 -1.36", "Ge 3.62 -3.35 -2.83", "Ge 2.76 0.39 -4.01", "Ge -3.05 0.52 -4.04", "Ge -1.58 -6.65 -5.61"]}, "run_times": ["the ground state of a slab in VASP, in PBEsol and then r²SCAN, with its answer to a field (89 atoms): 1,539 s on 16 vCPUs (AMD EPYC).", "the ground state of a slab in VASP, in PBEsol and then r²SCAN and then HSE06 (89 atoms): 2,769 s on 16 vCPUs (Intel Xeon).", "a core hole of a slab in VASP, in PBEsol and then r²SCAN, 6 runs (89 atoms): 525 to 802 s each on 16 vCPUs (AMD EPYC, Intel Xeon).", "a core hole of a slab in VASP, in PBEsol and then r²SCAN and then HSE06, 6 runs (89 atoms): 1,365 to 3,177 s each on 16 vCPUs (AMD EPYC)."]}